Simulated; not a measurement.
{"fragment": "CH2C(C)C(CH2)O", "formula": "C5H4O", "face": "Ru(10-11)", "about": "Part of a network of reactions for the thermal atomic layer deposition of Ru on itself. The slab was cut from the crystal at rev-vdW-DF2's lattice (a = 2.711, c = 4.276 Å), and is 6.5 Å thick, with its lowest 50% of atoms held. In rev-vdW-DF2 its surface energy is 10% above that of the lowest face that was tried, (0001). In rev-vdW-DF2's tests of this slab with Cl, CO and an adatom, a finer k-mesh than the energies' moved an energy of adsorption by up to 0.02 eV (1.0%), a wider cell (where the site was the same) by 0.008 eV (0.4%), and more held layers by 0.09 eV (4.8%), where the percentages are of those energies' mean size.", "method": "Plane-wave PAW DFT. rev-vdW-DF2 made the structures and vibrations, from starts that learned potentials proposed, and r²SCAN+rVV10, optB88-vdW and RPBE are single points on those structures. optB88-vdW is close kin to rev-vdW-DF2, so their agreement shows little, and RPBE has no dispersion, so it binds large fragments too weakly. A star marks what is adsorbed. Each fragment is alone in its cell on a clean face, where a film that grows is crowded and rough. Energies are electronic, with no zero-point energy unless they say so. The slab is Ru56, with its lowest 28 atoms held, in a cell of 0.93 nm² by 22.5 Å, with a dipole correction. Its k-mesh is 2×2 shifted for structures and 3×3 for energies, which are extrapolated from a Gaussian smearing of 0.2 eV. Each energy had a search for lower electronic states. rev-vdW-DF2's also tested for a magnet, and the other methods have spin only where it found one. Free molecules and solids were relaxed in rev-vdW-DF2 too, in cells and meshes of their own, and each method has one cutoff for them and the slab. Atoms count as bonded within 1.22 times the sum of their covalent radii plus 0.1 Å, and hollows of different stacking aren't told apart. Wavenumbers are with the slab held still, so by the reduced mass the stretch of a bond to one of its atoms is too low, by up to about half where that atom is much the lighter.", "search": "The learned potential PET-MAD relaxed 112 starts, which were made by docking it at random sites. It then tried 96 changes to the lowest. Another learned potential relaxed 144 more starts. DFT relaxed 5 of the proposed structures.", "known_errors": ["Against 9 binding energies of H, O and small molecules on Ru, Rh and Ir, derived from measurements, the mean absolute error was 0.33 eV (29% of the mean size) in rev-vdW-DF2, 0.49 (43%) in r²SCAN+rVV10, 0.33 (29%) in optB88-vdW and 0.29 (25%) in RPBE. In rev-vdW-DF2, all of them were too strong. RPBE's error is mostly that of NH₃ and two alkanes, which it binds too weakly or not at all. In rev-vdW-DF2, 7 differences between them of over 0.2 eV (0.61 on average) were 25% off, and 100% had the right sign. So rev-vdW-DF2 missed our pass mark (0.2 eV and 25%, with differences under 50% off and 85% right in sign). Trends between faces are barely tested. No measured case had a halogen, a precursor or a large ligand, or was on Mo or a compound.", "A random 75 early fragments were searched again, about three times as hard and from another seed. In rev-vdW-DF2 that found a state over 0.1 eV lower (3% of a mean formation energy) in 6 of them, by at most 0.8 eV. The larger ones among them had had about 50 to 65 starts on PET-MAD, where later ones have 112."], "first_starts_that_became_something_else_on_PET-MAD": {"CH2C(O)CH2CC*": 3, "cyclo[C(C(CH2)(O))CCH2]*": 2, "CH2CCC(CH2)O*": 1, "[CH2][C]1[C]2[CH2][C]12[O]*": 1}, "formation_energy_eV": {"reaction": "5 CH4(g) + H2O(g) → CH2C(C)C(CH2)O* + 9 H2(g)", "rev-vdW-DF2": 3.91, "r²SCAN+rVV10": 4.34, "optB88-vdW": 4.07, "RPBE": 6.33, "range": "2.42 eV, 52% of their mean size (0.43 eV without RPBE)", "signs": "agree"}, "in_rev-vdW-DF2": {"bonded": "C to 4 Ru; C to 1 Ru (×4); O to 2 Ru", "bonds_to_the_slab_Å": {"C1–Ru(s)": [2.14, 2.14, 2.15, 2.18], "C2–Ru(s)": [2.12], "C3–Ru(s)": [2.23], "C6–Ru(s)": [2.34], "C7–Ru(s)": [2.21], "O10–Ru(s)": [2.09, 2.22]}, "own_bonds_Å": {"C1–C2": 1.48, "C2–C3": 1.49, "C2–C6": 1.47, "C6–C7": 1.45, "C6–O10": 1.37}, "bader_charge_e": -1.37, "bader_charges_e": {"C1": -0.56, "C2": -0.07, "C3": -0.17, "C6": 0.47, "C7": -0.17, "O10": -1.01}, "work_function_eV": {"clean": 5.2, "with_it": 4.73}, "d_band_centre_of_the_bonded_atoms_when_clean_eV": -1.38, "largest_move_of_a_slab_atom_Å": 0.13, "wavenumbers_cm-1": "112 194 240 298 312 367 374 444 478 500 509 557 571 595 641 734 905 915 931 953 1085 1143 1212 1271 1377 1393 2902 2952 3017 3021", "poses_and_their_eV_above_it_on_the_structures_mesh": [["C to 4 Ru; C to 1 Ru (×4); O to 2 Ru", 0.0], ["C to 4 Ru; C to 1 Ru (×3); C to 2 Ru; O to 1 Ru", 0.12], ["C to 4 Ru; C to 1 Ru (×4); O to 2 Ru", 0.14], ["C to 4 Ru; C to 1 Ru (×3); C to 2 Ru; O to 2 Ru", 0.16], ["C to 4 Ru; C to 1 Ru (×4); O to 2 Ru", 0.2]], "structure_Å": "C1 0.00 0.00 0.89; C2 0.91 -0.85 1.69; C3 2.27 -0.35 2.02; H4 2.87 -1.04 2.63; H5 2.25 0.65 2.47; C6 0.53 -2.27 1.69; C7 1.44 -3.40 1.85; H8 2.44 -3.13 2.24; H9 1.03 -4.27 2.38; O10 -0.81 -2.56 1.57; Ru(s) 1.15 1.40 -0.25; Ru(s) 1.14 -1.32 -0.36; Ru(s) -1.46 1.39 0.07; Ru(s) -1.53 -1.27 0.09; Ru(s) 3.40 0.00 0.13; Ru(s) 1.19 -4.04 -0.26; Ru(s) -1.47 -4.06 0.07"}, "run_times": ["a search for a fragment's poses with the learned potential PET-MAD (66 atoms): 375 s on 16 vCPUs (AMD EPYC).", "relaxations with a learned potential, and not DFT (66 atoms): 19 s on one shared H100.", "rev-vdW-DF2 relaxation of a slab, 6 runs (56 to 66 atoms): 27 to 171 s each on 16 vCPUs (AMD EPYC, Intel Xeon).", "rev-vdW-DF2 single point on a slab, with a search for lower electronic states, 3 runs (56 to 66 atoms): 19 to 331 s each on 16 vCPUs (AMD EPYC, Intel Xeon).", "r²SCAN+rVV10 single point on a slab, with a search for lower electronic states, 2 runs (56 to 66 atoms): 134 to 260 s each on 16 vCPUs (AMD EPYC, Intel Xeon).", "optB88-vdW single point on a slab, with a search for lower electronic states, 2 runs (56 to 66 atoms): 45 to 61 s each on 16 vCPUs (AMD EPYC, Intel Xeon).", "RPBE single point on a slab, with a search for lower electronic states, 2 runs (56 to 66 atoms): 65 s each on 16 vCPUs (Intel Xeon).", "rev-vdW-DF2 force constants of an adsorbate by finite differences in the DFT code, 2 runs (66 atoms): 323 to 631 s each on 16 vCPUs (AMD EPYC, Intel Xeon)."]}